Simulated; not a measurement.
{"formula": "ZrGa", "space_group": "Cmcm", "property": "orbital make-up of the electronic states", "method": {"name": "r²SCAN, with Löwdin's projections of the states", "program": "our DFT code", "known_error": "In our tests on 61 crystals, our DFT code and VASP agreed within 0.05 eV on a centre and 1 point on a share nine times in ten, but another choice of orbitals often changes a share by 10 to 60% of itself, and typically moves a centre by 0.1 eV, or by 0.3 for an early metal's d and 0.7 for a metal's p."}, "notes": ["Our DFT code projects the states on free atoms' orbitals, made orthogonal by Löwdin's method, and our own script averages over energy, so counts and shares are approximate.", "A shell's centre is the mean energy of the middle 80% of its filled states, over all its element's atoms, and its marks are the means around their 10% and 90% points. Its count includes its share of the bonds, so a formally empty shell has one too.", "Energies are from the Fermi level, and states are counted down to −17 eV. A shell may have gaps between its marks, so its centre is a mean and needn't be a level. Weight in a distant band can pull a mark far out, and the centre too.", "Densities of states are of both spins, and are converged to about 5%, except beside narrow peaks and in dips. Those at the Fermi level are averaged over about 0.1 eV, so beside a steep edge they take in its tail.", "The rest of the states lies in shells that aren't named, such as most elements' outer s, or in no orbital, as between the atoms. Most metals' empty p shells aren't projected on, so their neighbours' counts and shares take in part of that weight."], "structure": {"cell": {"a": 3.942, "b": 10.215, "c": 3.822}, "sites": [["Zr", "4c", 0, 0.1428, 0.25], ["Ga", "4c", 0, 0.4192, 0.25]], "relaxed_in": "r²SCAN", "starting_structure": "a calculated one from the Alexandria database"}, "values": {"filled_shells": {"Zr 4d": {"electrons_per_atom": 3.0, "centre_eV": -1.51, "lower_mark_eV": -5.1, "upper_mark_eV": -0.3}, "Ga 4s": {"electrons_per_atom": 1.0, "centre_eV": -6.58, "lower_mark_eV": -8.8, "upper_mark_eV": -3.3}, "Ga 4p": {"electrons_per_atom": 2.4, "centre_eV": -2.34, "lower_mark_eV": -6.3, "upper_mark_eV": -0.8}}, "states_at_the_fermi_level_per_eV_per_atom": 0.54, "mean_states_per_eV_per_atom_in_ranges_from_the_fermi_level": {"−1.5 to 0 eV": 0.97, "−0.3 to 0 eV": 0.59, "0 to 0.3 eV": 0.54, "0 to 1.5 eV": 0.4}, "shares_at_the_fermi_level_percent": {"Zr 4d": 85, "Ga 4p": 12, "the rest": 3}, "states_at_the_fermi_level_per_eV_per_atom_of_its_element": {"Zr 4d": 0.91, "Ga 4s": 0.004, "Ga 4p": 0.13}}, "ground_state": {"method": "r²SCAN", "program": "our DFT code", "energy_above_hull_meV_per_atom": 0, "magnetic_order": "none"}, "notes_on_the_results": {"notes": ["Within 1.5 eV of the Fermi level the density of states, per eV and atom and averaged over about 0.1 eV, is highest (1.51) at −1.35 eV. It stays above half of that from −1.63 to −0.38 eV, which reaches beyond those 1.5 eV. Within 1.5 eV of the Fermi level it is lowest (0.24) at +1.15 eV."]}, "run_times": {"this_property": ["Our DFT code, r²SCAN single point with density of states (4 atoms, 900 k-points, 5,508-point k-mesh for the density of states): 12 s on 16 vCPUs (AMD EPYC)."]}}